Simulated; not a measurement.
{"formula": "Li5WO5", "space_group": "C2/m", "property": "magnetic ground state among collinear orders", "method": {"name": "r²SCAN+U (U = 3 eV on W)", "program": "dft", "known_error": "On oxides and halides with a U in our tests, it told rightly whether a magnet has a net moment or is an antiferromagnet in 158 of 184, missed measured ordered moments by 0.3 μB on average, and gave an order to 10 of 11 that really have none. Its competing phases and elements may have used any of our builds. Put on one zero, their energies agreed within 0.13 meV per atom in nine of ten, but about one magnetic run in fifty ended in another state."}, "notes": ["The moments are spins alone, and a site's is that within a sphere whose radius is about 0.4 of its atom's shortest bond. That holds only a third to three quarters of a 4d or 5d ion's spin.", "The values with spin–orbit coupling rest on a further run, with no atom moved and the spins started along c. All the others leave it out.", "The gap in r²SCAN+U may be too narrow, but a U on Mo or W can also open a gap in a crystal that is really a metal.", "The magnetic orders were compared without spin–orbit coupling, which is strong on W, and can change which is lowest.", "A U can give moments to a compound with one d electron that really has none, as it does the metal SrVO₃, and VO₂, whose ions really pair."], "caution": "Some of these results are doubtful; see the notes after them.", "structure": {"cell": {"a": 9.721, "b": 3.995, "c": 5.792, "beta": 110.72}, "sites": [["Li", "2a", 0, 0, 0], ["Li", "4i", 0.2863, 0, 0.1621], ["Li", "4i", 0.3139, 0, 0.6345], ["W", "2c", 0, 0, 0.5], ["O", "2d", 0, 0.5, 0.5], ["O", "4i", 0.1454, 0, 0.3215], ["O", "4i", 0.1567, 0, 0.8132]], "relaxed_in": "r²SCAN+U (U = 3 eV on W)", "starting_structure": "a calculated one, made by putting other elements into a structure from the Materials Project or the Crystallography Open Database and relaxing it with the learned potential PET-OMat"}, "values": {"magnetic_order": "antiferromagnetic", "kind_of_order_is_decided_in_this_method": true, "net_moment_μB_per_formula_unit": 0.0, "site_moments_μB": {"W": [0.41, -0.41]}, "with_spin_orbit": {"sizes_of_spin_moments_μB": {"W": 0.39}}, "without_it_on_the_same_k_points": {"sizes_of_spin_moments_μB": {"W": 0.41}}, "list_of_orders": [{"order": "the ground state's order (spins opposed in all of the W–W pairs at 3.94 Å, half at 5.24 Å and none at 5.78 Å)", "energy_meV_per_magnetic_atom": -58}, {"order": "spins opposed in all of the W–W pairs at 3.94 Å, half at 5.24 Å and all at 5.78 Å", "energy_meV_per_magnetic_atom": -58}, {"order": "spins opposed in none of the W–W pairs at 3.94 Å, all at 5.24 Å and none at 5.78 Å", "energy_meV_per_magnetic_atom": -3.2}, {"order": "spins opposed in none of the W–W pairs at 3.94 Å, none at 5.24 Å and all at 5.78 Å", "energy_meV_per_magnetic_atom": -2.6}, {"order": "parallel spins", "energy_meV_per_magnetic_atom": 0}]}, "ground_state": {"method": "r²SCAN+U", "program": "dft", "energy_above_hull_meV_per_atom": 43}, "notes_on_the_results": {"notes": ["By their coarse meshes of k-points, the list's energies can be several meV off.", "The lowest calculated mixture of competing phases rests on the fitted energy of W, with which that metal's compounds are usually off by 0.1 eV for each of its atoms, and seldom by over 0.3. Alloys and other metal-rich compounds of W are left out in r²SCAN+U, and one of them might lower the mixture.", "Spins are opposed in all of the W–W pairs at 4.00 Å and in half at 5.25 Å. The spins form alternating (110) layers, 3.7 Å apart. The pairs that O bridges at over 140° are W–O–W at 4.00 Å (180°), all opposed.", "This is the lowest state found from seven collinear starts. The list's distances and energies, per W, are from rougher runs with fewer k-points, on the structure relaxed from parallel spins. With the two compared states relaxed and with the full k-points, this state lies 131 meV per W below parallel spins. The list leaves out further states, from −0.1 up. In the list, the states at −3.2, −2.6 and 0 are metals.", "This order ends lower than in the list, after a relaxation that strains the crystal by up to 2.0% and shifts atoms by up to 0.06 Å.", "The electrons with a U may settle in several states, and this is the lowest that a search found in this cell."]}}